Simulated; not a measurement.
{"formula": "Si", "space_group": "Fd-3m", "property": "the electronic and static permittivities, Born charges and optical vibrations at Γ", "method": {"name": "the dielectric response, starting from the crystal as relaxed in r²SCAN", "program": "our DFT code", "run_in": "r²SCAN", "as_run": ["Our DFT code calculated the response to a field and the vibrations at Γ by perturbation theory in r²SCAN, for the relaxed crystal. The k-mesh may be coarse for the vibrations. It wasn't refined further, since a small error in their forces would change the static permittivity by under 4%."], "by_quantity": ["birefringence: r²SCAN, of the electrons alone, at long wavelengths; in size", "refractive index: r²SCAN, of the electrons alone, at long wavelengths"], "in_general": "Perturbation theory gives the electronic permittivity and, except in most magnets, the Born charges. Where it can't take the ground state's functional, another stands in. Harmonic vibrations give the ions' part. Against measurements, r²SCAN's electronic permittivity was typically 5% off (HSE06's 2%), at worst 31% high or 66% low, and the top frequency 3%. Across 120 crystals, r²SCAN's static permittivity was typically 4% off below 20, and 21% above. Our DFT code gives the electrons' response and force constants. A repeat uses VASP. Our own scripts take slopes where runs give only forces or Berry phases, impose symmetry and sum rules, find the modes, and apply Gonze and Lee's formulas."}, "notes": ["Our DFT code calculated the response to a field and the vibrations at Γ by perturbation theory in r²SCAN, for the relaxed crystal. The k-mesh may be coarse for the vibrations. It wasn't refined further, since a small error in their forces would change the static permittivity by under 4%.", "The Born charges are zero by symmetry."], "structure": {"origin_choice": 2, "cell": {"a": 5.444}, "sites": [["Si", "8a", 0.125, 0.125, 0.125]], "relaxed_in": "r²SCAN", "starting_structure": "a measured one from the Crystallography Open Database"}, "values": {"electronic_permittivity": 11.71, "static_permittivity": 11.7, "refractive_index": 3.422, "birefringence": 0, "lowest_optical_vibration_at_Γ_in_cm⁻¹": 519, "highest_vibration_at_Γ_without_the_longitudinal_shift_in_cm⁻¹": 519, "highest_vibration_at_Γ_with_the_longitudinal_shift_in_cm⁻¹": 519}, "notes_on_the_results": {"notes": ["Electronic permittivity ε∞, with the ions held: 11.71. Well below the gap and above the vibrations, the mean gives a refractive index of 3.422.", "No vibration is polar, so the static permittivity is the same.", "Optical vibrations at Γ in cm⁻¹: 519 (×3)."]}, "run_times": {"this_calculation": ["Our DFT code, r²SCAN DFPT Γ-point phonons, permittivity and Born charges with their ground state (2 atoms, 7×7×7 k-mesh, 8×8×8 k-mesh for the field's response in a reduced basis): 9 s on 4 vCPUs (Intel Xeon)."]}}